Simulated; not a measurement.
{"formula": "Cu2NiMn3(PO4)6", "space_group": "P1", "property": "band gap", "method": {"name": "HSE06, without phonons or spin–orbit coupling", "program": "dft", "known_error": "In our tests on 44 magnetic insulators of 3d metals, HSE06 missed the measured gap, mostly an edge of absorption, by 0.7 eV on average, and was usually too wide."}, "notes": ["Whether the gap is direct is judged in the zone of the magnetic cell, which is twice as large as the crystal's primitive cell and folds its bands.", "HSE06 can hold up moments and open a false gap in a compound that is really a metal, as many with one d electron or a mixed valence are.", "The remaining notes are on the crystal's structure and ground state.", "r²SCAN binds monovalent Cu in oxides too weakly against divalent Cu and the metal, by about 0.1 eV for each Cu atom in our test against measurement. So it makes Cu₂O unstable against CuO and Cu, though the real one is stable.", "r²SCAN+U can choose the wrong magnetic order, or give one to a crystal that really has none."], "caution": "The crystal's structure or ground state is in some doubt; see the notes after the results.", "structure": {"cell": {"a": 8.164, "b": 8.363, "c": 8.381, "alpha": 60.26, "beta": 60.96, "gamma": 60.84}, "sites": [["Cu", "1a", 0, 0, 0], ["Cu", "1a", 0.4989, 0.512, 0.4912], ["Ni", "1a", 0.5878, 0.1426, 0.1333], ["Mn", "1a", 0.0765, 0.6426, 0.6393], ["Mn", "1a", 0.4269, 0.8551, 0.8566], ["Mn", "1a", 0.9295, 0.3551, 0.3541], ["P", "1a", 0.2454, 0.2453, 0.9603], ["P", "1a", 0.2573, 0.9577, 0.5382], ["P", "1a", 0.2697, 0.5335, 0.2461], ["P", "1a", 0.7469, 0.4706, 0.7382], ["P", "1a", 0.7587, 0.036, 0.4589], ["P", "1a", 0.7665, 0.7478, 0.0291], ["O", "1a", 0.0598, 0.3003, 0.1267], ["O", "1a", 0.0658, 0.1229, 0.5062], ["O", "1a", 0.0821, 0.489, 0.3097], ["O", "1a", 0.2249, 0.0661, 0.962], ["O", "1a", 0.2365, 0.953, 0.7361], ["O", "1a", 0.2425, 0.3995, 0.7557], ["O", "1a", 0.2428, 0.7291, 0.0736], ["O", "1a", 0.2654, 0.7462, 0.5873], ["O", "1a", 0.273, 0.5815, 0.4056], ["O", "1a", 0.4369, 0.2023, 0.9755], ["O", "1a", 0.4423, 0.9786, 0.3761], ["O", "1a", 0.4602, 0.3784, 0.2028], ["O", "1a", 0.5528, 0.6272, 0.8], ["O", "1a", 0.5691, 0.0031, 0.6241], ["O", "1a", 0.5703, 0.806, 0.0024], ["O", "1a", 0.7223, 0.4432, 0.5785], ["O", "1a", 0.7347, 0.2456, 0.4313], ["O", "1a", 0.7485, 0.588, 0.2339], ["O", "1a", 0.7874, 0.2799, 0.9001], ["O", "1a", 0.7895, 0.0307, 0.2682], ["O", "1a", 0.799, 0.9166, 0.0218], ["O", "1a", 0.9209, 0.5461, 0.6368], ["O", "1a", 0.9427, 0.6581, 0.8817], ["O", "1a", 0.9438, 0.8918, 0.5156]], "relaxed_in": "r²SCAN+U (U = 2.4 eV on Ni and 1.7 eV on Mn)", "starting_structure": "a calculated one from the Materials Project"}, "values": {"band_gap_eV": 1.91, "gap_type": "direct", "least_direct_gap_eV": 1.91, "sizes_of_the_largest_moments_within_atomic_spheres_μB": {"Mn": 2.57, "Ni": 1.73, "Cu": 0.82}}, "ground_state": {"method": "r²SCAN+U", "program": "dft", "energy_above_hull_meV_per_atom": 65, "band_gap_eV": 0.42, "magnetic_order": "antiferromagnetic", "kind_of_order_is_decided_in_this_method": false}, "notes_on_the_results": {"notes": ["The remaining notes are on the crystal's structure and ground state.", "The crystal's relaxation began in space group R3 with 36 atoms in the primitive cell, and didn't keep that symmetry.", "The magnetic order is undecided, since the lowest states are too close to rank with confidence.", "The gap depends on the order: in r²SCAN+U and on the same k-points, another state, with a net moment of 3.0 μB per formula unit, has a gap that is 0.07 eV narrower."]}, "run_times": {"this_property": ["HSE06 single point with band energies (72 atoms, 4 k-points, bands at 4 k-points, spin-polarised): 1.7 min on 32 vCPUs (AMD EPYC)."]}}